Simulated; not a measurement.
{"material": "amorphous Zr₅₈Al₄₂ oxide", "family": "optical oxide films and glasses", "design": {"base": "Al", "second": "Zr", "second_percent": 58, "third": null, "third_percent": 0, "fourth": null, "fourth_percent": 0}, "nominal_atomic_percent": {"Al": 15.05, "O": 64.16, "Zr": 20.79}, "method": "One cell of this glass, which learned potentials quenched from the melt and DFT then relaxed. One cell's values scatter about the glass's. Springs kept the hot anions from pairing. So fast a quench leaves more disorder than a real glass has, and the composition may really crystallise or unmix. VASP then calculated the cells in r²SCAN+rVV10 at one k-point, without spin. A cell counts as relaxed if no force is over 0.15 eV/Å. A learned potential proposes how the ions follow a strain or a field, and directions in which it slides are pinned. That can leave one cell's modulus a fifth too high. The moduli are Voigt's averages, an upper bound. Neighbours are counted within 1.32 times the cation's usual distance to its three nearest anions, and their means are over the cations. The mean bond length averages each kind of bond's median. The formation energy is from the elements' crystals and molecules, whose runs had their own cutoff and k-meshes, with no correction. The electrons' responses are plain r²SCAN's. The spectrum is of independent electrons on a finer mesh, with the empty bands raised by HSE06's shift. Tauc's line is fitted where α is 30,000 to 200,000 per cm, and no gap is given where it ends well below the cells' lowest transitions. The index is at 633 nm, from ε∞ in a finite field, with that spectrum's dispersion.", "check_against_measurements": {"summary": "Against measurements on dense films and bulk glasses of oxides and oxynitrides, this method's mean error, and its root-mean-square error in a change, were: density 1% low and 5% (45 cases); Young's modulus 18% low and 21% (29 cases); index 1% high and 3% (34 cases); dielectric constant κ 3% low and 37% (76 cases); Tauc gap 13% low and 23% (31 cases, and 1 with no value). Over amorphous materials of all sorts, they were 1% high and 2% for 50 bond lengths, and 1% high and 13% for 53 coordination numbers. No formation energy or thermal conductivity was compared.", "properties": {"density": {"bar": "met", "least_change_taken_as_resolved": "12%"}, "Young's modulus": {"bar": "missed, with an error in a change of 21% (23% among films), against a bar of 11% and 64% for predicting no change", "least_change_taken_as_resolved": "26%"}, "refractive index": {"bar": "missed, with an error in a change of 4.1% among films, against a bar of 3.5% and 19% for predicting no change", "least_change_taken_as_resolved": "7%"}, "dielectric constant κ": {"bar": "missed, with an error in a change of 37% (45% among films), against a bar of 15% and 90% for predicting no change", "least_change_taken_as_resolved": "57%"}, "Tauc gap": {"bar": "missed, with an error in a change of 23%, against a bar of 9% and 39% for predicting no change", "least_change_taken_as_resolved": "26%"}, "mean bond length": {"bar": "missed, with an error in a change of 2.7% among films, against a bar of 2% and 22% for predicting no change", "least_change_taken_as_resolved": "4%"}, "mean coordination number": {"bar": "missed, with an error in a change of 13% (15% among films), against a bar of 10% and 69% for predicting no change", "least_change_taken_as_resolved": "17%"}}}, "known_limit": "In the comparison with measurements, five of nine films with much La or Zr had a calculated κ of 1.6 to 1.8 times the measured one, though two of LaLuO₃ had a third too little. So a rise in κ that comes from adding either may not be real.", "atoms_in_the_cell": {"Al": 16, "O": 66, "Zr": 21}, "density_g_per_cm3": 4.57, "youngs_modulus_gpa": 154.63, "mean_coordination": 5.676, "mean_bond_length_angstrom": 2.015, "formation_energy_ev_per_atom": -3.48, "bulk_modulus_gpa": 129.194, "shear_modulus_gpa": 59.449, "failures": [], "structure_from_the_learned_potential": {"cubic_cell_side_angstrom": 10.738, "positions_angstrom": {"Al": [[8.619, 4.059, 0.747], [7.971, 10.008, 4.341], [2.671, 3.252, 3.22], [9.466, 6.686, 2.076], [1.106, 7.892, 8.08], [3.667, 3.947, 8.901], [5.725, 7.723, 4.477], [2.817, 2.087, 10.607], [3.199, 8.39, 2.289], [10.429, 1.57, 0.282], [1.222, 7.329, 0.702], [1.621, 5.282, 7.016], [9.655, 5.063, 6.836], [3.373, 5.277, 1.365], [1.651, 5.935, 3.528], [10.06, 7.419, 4.936]], "O": [[9.423, 9.06, 4.617], [1.953, 5.795, 5.354], [6.094, 6.768, 10.268], [6.558, 6.454, 3.595], [8.828, 3.277, 4.883], [6.156, 4.335, 5.499], [1.014, 3.971, 3.476], [2.144, 10.052, 4.77], [2.691, 1.161, 7.127], [4.89, 5.337, 8.524], [2.512, 6.765, 7.599], [8.471, 8.732, 10.073], [4.56, 6.951, 5.523], [8.626, 5.138, 2.174], [10.277, 10.609, 0.898], [4.482, 2.71, 9.975], [5.477, 1.582, 6.282], [10.374, 8.722, 8.597], [6.711, 3.346, 2.94], [7.664, 6.856, 8.353], [7.497, 10.44, 2.723], [3.135, 5.049, 10.298], [3.386, 3.249, 1.536], [10.379, 1.527, 9.277], [5.224, 5.235, 1.426], [1.76, 7.543, 9.796], [6.727, 8.991, 5.085], [1.475, 8.745, 1.684], [7.804, 1.277, 7.91], [7.831, 0.638, 5.42], [7.036, 3.516, 10.73], [10.711, 6.235, 7.843], [7.621, 9.437, 7.758], [0.614, 8.123, 5.931], [3.084, 4.213, 7.157], [0.343, 3.976, 6.952], [10.497, 0.242, 7.191], [2.963, 0.403, 10.017], [1.361, 1.665, 0.876], [2.257, 1.504, 3.363], [2.566, 7.612, 3.749], [8.013, 0.484, 10.35], [3.363, 5.044, 3.342], [10.526, 0.467, 3.489], [1.727, 5.939, 1.679], [6.218, 9.152, 0.609], [8.774, 5.172, 10.11], [5.724, 1.249, 0.885], [5.053, 0.589, 3.889], [4.566, 8.482, 8.702], [2.084, 2.926, 9.172], [8.264, 4.27, 7.48], [3.639, 3.006, 4.731], [0.625, 1.766, 5.529], [4.322, 9.834, 6.191], [3.821, 7.294, 0.962], [9.113, 6.024, 5.452], [8.125, 7.836, 1.921], [5.575, 0.006, 8.669], [3.415, 10.155, 1.985], [6.219, 3.184, 8.204], [10.248, 7.037, 0.553], [10.635, 6.759, 3.404], [5.037, 8.414, 2.954], [2.112, 9.233, 7.512], [9.583, 2.725, 1.261]], "Zr": [[10.496, 2.503, 3.949], [6.512, 8.587, 9.301], [3.747, 6.817, 9.496], [0.914, 2.078, 7.68], [3.497, 10.396, 8.332], [7.572, 4.749, 4.036], [9.405, 7.016, 9.363], [5.392, 10.508, 2.174], [8.443, 9.776, 1.077], [7.249, 2.618, 6.446], [6.904, 4.99, 8.952], [9.187, 10.471, 8.669], [2.788, 8.122, 5.73], [5.518, 3.23, 1.413], [6.421, 1.65, 9.539], [0.261, 10.309, 5.383], [6.285, 10.478, 6.561], [3.541, 0.964, 5.123], [6.053, 7.15, 1.555], [4.112, 4.832, 5.439], [1.412, 0.047, 2.127]]}}, "structure_relaxed_by_dft": {"cubic_cell_side_angstrom": 10.734, "positions_angstrom": {"Al": [[8.613, 4.058, 0.744], [7.981, 10.018, 4.336], [2.669, 3.258, 3.225], [9.456, 6.684, 2.081], [1.095, 7.896, 8.056], [3.669, 3.942, 8.893], [5.734, 7.724, 4.476], [2.819, 2.091, 10.618], [3.199, 8.387, 2.292], [10.43, 1.571, 0.289], [1.213, 7.325, 0.696], [1.608, 5.28, 7.013], [9.646, 5.051, 6.82], [3.379, 5.287, 1.366], [1.648, 5.93, 3.525], [10.054, 7.42, 4.939]], "O": [[9.423, 9.061, 4.626], [1.952, 5.786, 5.35], [6.096, 6.756, 10.263], [6.563, 6.455, 3.596], [8.835, 3.283, 4.893], [6.146, 4.329, 5.488], [1.014, 3.982, 3.478], [2.147, 10.047, 4.757], [2.698, 1.161, 7.133], [4.886, 5.341, 8.501], [2.508, 6.767, 7.585], [8.467, 8.723, 10.068], [4.566, 6.956, 5.522], [8.611, 5.139, 2.169], [10.279, 10.607, 0.904], [4.487, 2.713, 9.979], [5.461, 1.577, 6.282], [10.361, 8.716, 8.581], [6.71, 3.337, 2.94], [7.669, 6.858, 8.346], [7.494, 10.432, 2.721], [3.151, 5.047, 10.296], [3.379, 3.241, 1.536], [10.383, 1.524, 9.28], [5.226, 5.232, 1.438], [1.742, 7.529, 9.781], [6.731, 9.001, 5.072], [1.476, 8.739, 1.676], [7.789, 1.264, 7.902], [7.828, 0.652, 5.413], [7.035, 3.517, 10.733], [10.707, 6.226, 7.825], [7.615, 9.427, 7.745], [0.617, 8.116, 5.934], [3.069, 4.211, 7.16], [0.338, 3.97, 6.949], [10.49, 0.247, 7.191], [2.982, 0.406, 10.025], [1.366, 1.657, 0.88], [2.245, 1.515, 3.37], [2.565, 7.604, 3.745], [8.018, 0.483, 10.349], [3.362, 5.045, 3.336], [10.51, 0.464, 3.499], [1.728, 5.942, 1.673], [6.22, 9.145, 0.61], [8.773, 5.165, 10.1], [5.726, 1.242, 0.883], [5.047, 0.59, 3.883], [4.559, 8.476, 8.701], [2.086, 2.926, 9.182], [8.253, 4.271, 7.469], [3.638, 3.014, 4.737], [0.635, 1.763, 5.531], [4.319, 9.819, 6.192], [3.823, 7.292, 0.962], [9.104, 6.021, 5.441], [8.121, 7.834, 1.927], [5.574, 0.005, 8.664], [3.412, 10.152, 1.997], [6.211, 3.177, 8.201], [10.235, 7.041, 0.559], [10.632, 6.76, 3.404], [5.031, 8.405, 2.957], [2.103, 9.243, 7.504], [9.589, 2.731, 1.268]], "Zr": [[10.496, 2.505, 3.95], [6.512, 8.568, 9.288], [3.731, 6.815, 9.482], [0.918, 2.08, 7.68], [3.5, 10.389, 8.336], [7.571, 4.746, 4.042], [9.412, 7.015, 9.36], [5.392, 10.497, 2.172], [8.444, 9.772, 1.077], [7.241, 2.616, 6.44], [6.9, 4.986, 8.948], [9.179, 10.474, 8.655], [2.797, 8.124, 5.725], [5.512, 3.224, 1.416], [6.414, 1.64, 9.545], [0.271, 10.304, 5.389], [6.282, 10.476, 6.553], [3.541, 0.976, 5.125], [6.056, 7.144, 1.552], [4.106, 4.838, 5.448], [1.408, 0.039, 2.136]]}}, "run_times": ["melt and quench on the learned potential PET-MAD-S 1.6 (with VASP's single points, to correct its pressure), 6 runs (98 to 103 atoms): 2,852 to 3,023 s each on 4 vCPUs (Intel Xeon).", "r²SCAN+rVV10 relaxation in VASP, 6 runs (98 to 103 atoms): 255 to 843 s each on 16 vCPUs (AMD EPYC, Intel Xeon).", "r²SCAN response to a field in VASP, 4 runs (98 to 103 atoms): 920 to 1,987 s each on 16 vCPUs (AMD EPYC, Intel Xeon).", "r²SCAN+rVV10 force constants in VASP, 4 runs (98 to 103 atoms): 438 to 1,345 s each on 16 vCPUs (AMD EPYC, Intel Xeon).", "r²SCAN+rVV10 elastic constants in VASP, 6 runs (98 to 103 atoms): 658 to 1,207 s each on 16 vCPUs (AMD EPYC, Intel Xeon).", "HSE06 levels in VASP, 4 runs (98 to 103 atoms): 160 to 249 s each on 16 vCPUs (AMD EPYC, Intel Xeon).", "r²SCAN optical spectrum in VASP, 4 runs (98 to 103 atoms): 467 to 632 s each on 16 vCPUs (AMD EPYC, Intel Xeon)."]}